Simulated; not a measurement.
{"formula": "SrPb(CN2)Cl2", "space_group": "Cm", "property": "refractive index and optical absorption", "method": {"name": "r²SCAN with spin–orbit coupling, by independent particles, with the shift that would give HSE06's gap without the coupling, and without excitons, local fields or phonons", "program": "dft", "known_error": "In our tests it missed 15 measured gaps of compounds of Tl, Pb or Bi by 0.4 eV on average, mostly too low, and eight refractive indices were 4% too high."}, "notes": ["Each transition is smeared by 0.1 eV, which limits how well an onset is placed.", "Local fields, which are strong in a molecule or a molecular ion, would lower the index most along its bonds, and can halve the birefringence.", "In our tests on five halides of Tl or Pb, HSE06's gap with the coupling was 0.4 to 1.0 eV narrower than the measured one.", "The remaining notes are on the crystal's structure and ground state.", "Without spin–orbit coupling, the gap in r²SCAN of a halide of Tl or Pb is typically about 10% too narrow.", "With spin–orbit coupling a gap in r²SCAN is usually too narrow, so it needn't be nearer the real one than the gap without."], "values": {"refractive_index_at_long_wavelengths": 2.01, "electronic_permittivity": 4.04, "refractive_index_at_589_nm": 2.09, "refractive_index_at_589_nm_by_polarisation": {"at 20° from c": 1.94, "along b": 1.97, "at 12° from a": 2.33}, "birefringence_at_long_wavelengths": 0.34, "birefringence_at_589_nm": 0.395, "abbe_number": 17, "onset_of_direct_absorption_at_1_per_μm_eV": 3.52, "onset_above_band_gap_eV": 0.05, "onset_of_direct_absorption_at_10_per_μm_eV": 4.11, "direct_absorption_at_589_nm_per_μm": 0, "efficiency_of_an_ideal_solar_cell_0.5_μm_thick_by_direct_absorption_percent": 1.1}, "structure": {"cell": {"a": 9.674, "b": 4.21, "c": 7.416, "beta": 97.99}, "sites": [["Sr", "2a", 0, 0, 0], ["Pb", "2a", 0.3693, 0, 0.5478], ["C", "2a", 0.6815, 0, 0.7618], ["N", "2a", 0.5648, 0, 0.8093], ["N", "2a", 0.7994, 0, 0.7177], ["Cl", "2a", 0.0527, 0, 0.4095], ["Cl", "2a", 0.3093, 0, 0.0992]], "relaxed_in": "r²SCAN", "starting_structure": "a calculated one from the Open Quantum Materials Database"}, "ground_state": {"method": "r²SCAN", "program": "dft", "energy_above_hull_meV_per_atom": 6, "magnetic_order": "none"}, "notes_on_the_results": {"notes": ["Every transition is moved up by 0.55 eV, which without the coupling would make the least direct gap 4.02 eV, as in HSE06. The coupling narrows r²SCAN's least direct gap by 0.51 eV, to 2.96 eV, which the shift makes 3.51 eV. It narrows r²SCAN's band gap by 0.55 eV, and the same change turns the 4.02 eV in HSE06 into 3.47 eV.", "Some polarisation reaches 1 per μm at 3.51 eV, and at 3.60 eV all of them do, a spread of 0.09 eV. The first polarisation lies at 4° from a and the last along b, 90° apart.", "Up to 11 eV, the mean ε₂, smoothed by 0.1 eV, has peaks of 3.8 at 5.0 eV, 4.9 at 6.1 eV and 3.8 at 8.2 eV.", "Without the coupling, by the same functional and shift, absorption would reach 1 per μm at 4.12 eV, which is 0.10 eV above its band gap of 4.02 eV; the spread between polarisations would be 0.59 eV; the index at 589 nm would be 2.04; the Abbe number would be 22.0; a film's efficiency would be 0.0%."]}, "run_times": {"this_property": ["r²SCAN single point, 2 runs (7 atoms): 9 s (72 k-points) and 17 s (240 k-points) on 4 vCPUs (Intel Xeon).", "HSE06 single point with band energies (7 atoms, 36 k-points, bands at 4 k-points): 18 s on 16 vCPUs (Intel Xeon).", "r²SCAN+SOC single point with band energies (7 atoms, 72 k-points, with a search for the band edges over many further k-points): 10 s on 16 vCPUs (Intel Xeon).", "r²SCAN+SOC single point with independent-particle optics (7 atoms, 192 k-points, 5,184-point k-mesh for the optics, 120 bands): 9.9 min on 16 vCPUs (Intel Xeon).", "r²SCAN single point with independent-particle optics (7 atoms, 192 k-points, 5,184-point k-mesh for the optics, 60 bands): 2.2 min on 16 vCPUs (Intel Xeon).", "r²SCAN single point with independent-particle optics (7 atoms, 108 k-points, 60 bands, k·p interpolation between the k-points): 46 s on 4 vCPUs (Intel Xeon).", "Together these used 3.4 vCPU-hours."]}}